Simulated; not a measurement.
{"formula": "Li3NbO4", "space_group": "I-43m", "property": "electronic permittivity and Born charges", "method": {"name": "HSE06 perturbation theory, with the ions held, on the structure from r²SCAN", "program": "dft", "known_error": "In our tests of HSE06 on 19 crystals without moments, the electronic permittivity was typically 2% from the measured one, and at worst 35% too low."}, "notes": ["The indices and the reflectance, at normal incidence, hold well below the gap and above the vibrations, and the polarisability is by Clausius and Mossotti's relation.", "Tensors have x along a and y in the plane of a and b, and a Born tensor is that of the atom at its site's listed position, with a row for each direction of the field. An element's sites are numbered in the structure's order.", "The structure's stability wasn't tested in HSE06.", "The remaining notes are on the crystal's structure and ground state.", "In a wide-gap oxide of Ti, V, Nb, Ta, Mo or W, the gap in r²SCAN is typically 0 to 15% below the measured edge of absorption, by our tests."], "structure": {"cell": {"a": 8.397}, "sites": [["Li", "24g", 0.121, 0.121, 0.3938], ["Nb", "8c", 0.3594, 0.3594, 0.3594], ["O", "8c", 0.1134, 0.1134, 0.1134], ["O", "24g", 0.1229, 0.1229, 0.6373]], "relaxed_in": "r²SCAN", "starting_structure": "a measured one from the Crystallography Open Database"}, "values": {"electronic_permittivity": 3.55, "refractive_index": 1.88, "principal_refractive_indices": [1.885, 1.885, 1.885], "birefringence": 0.0, "reflectance_below_the_gap": 0.094, "electronic_polarisability_Å3_per_formula_unit": 8.12, "electronic_permittivity_tensor": [[3.55, 0, 0], [0, 3.55, 0], [0, 0, 3.55]], "born_charges_e": [{"site": "Li", "mean": 1.18, "tensor": [[1.07, 0.23, 0.07], [0.23, 1.07, 0.07], [0.22, 0.22, 1.4]]}, {"site": "Nb", "mean": 4.95, "tensor": [[4.95, 0.31, 0.31], [0.31, 4.95, 0.31], [0.31, 0.31, 4.95]]}, {"site": "O1", "mean": -2.32, "tensor": [[-2.32, 0.2, 0.2], [0.2, -2.32, 0.2], [0.2, 0.2, -2.32]]}, {"site": "O2", "mean": -2.06, "tensor": [[-1.39, -0.07, 0.01], [-0.07, -1.39, 0.01], [-0.1, -0.1, -3.38]]}]}, "ground_state": {"method": "r²SCAN", "program": "dft", "energy_above_hull_meV_per_atom": 0, "magnetic_order": "none"}, "run_times": {"this_property": ["HSE06 single point (32 atoms, 2×2×2 k-mesh): 23 s on 16 vCPUs (AMD EPYC).", "HSE06 DFPT permittivity and Born charges with their ground state (32 atoms, 2×2×2 k-mesh): 74 s on 16 vCPUs (AMD EPYC).", "Together these used 26 vCPU-minutes."]}}